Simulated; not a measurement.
{"formula": "La4P2Te", "space_group": "R-3m", "property": "orbital make-up of the electronic states", "method": {"name": "r²SCAN+rVV10, with Löwdin's projections of the states", "program": "our DFT code", "known_error": "In our tests on 61 crystals, our DFT code and VASP agreed within 0.05 eV on a centre and 1 point on a share nine times in ten, but another choice of orbitals often changes a share by 10 to 60% of itself, and typically moves a centre by 0.1 eV, or by 0.3 for an early metal's d and 0.7 for a metal's p."}, "notes": ["Our DFT code projects the states on free atoms' orbitals, made orthogonal by Löwdin's method, and our own script averages over energy, so counts and shares are approximate.", "A shell's centre is the mean energy of the middle 80% of its filled states, over all its element's atoms, and its marks are the means around their 10% and 90% points. Its count includes its share of the bonds, so a formally empty shell has one too.", "Energies are from the Fermi level, and states are counted down to −12 eV, or −17 for La 5d, P 3p, Te 5s and Te 5p. A shell may have gaps between its marks, so its centre is a mean and needn't be a level. Weight in a distant band can pull a mark far out, and the centre too.", "Densities of states are of both spins, and are converged to about 5%, except beside narrow peaks and in dips. Those at the Fermi level are averaged over about 0.1 eV, so beside a steep edge they take in its tail.", "The rest of the states lies in shells that aren't named, such as most elements' outer s, or in no orbital, as between the atoms. Most metals' empty p shells aren't projected on, so their neighbours' counts and shares take in part of that weight.", "The d shell of La is wide enough to take in part of the neighbours' states, so its weight in the filled states and at the Fermi level can be too high.", "The f shell of La is empty in the free atom, so its count is mixed in from other states, and its weight in the filled states and at the Fermi level depends much on the projection.", "These states are calculated without spin–orbit coupling, which would split Te 5p.", "The remaining notes are on the crystal's structure and ground state.", "r²SCAN+rVV10 can give a metal moments that are too large, or that the real one lacks, and can choose the wrong order."], "caution": "The crystal's structure or ground state is in some doubt; see the notes after the results.", "values": {"filled_shells": {"La 5d": {"electrons_per_atom": 2.1, "centre_eV": null, "lower_mark_eV": null, "upper_mark_eV": -0.3}, "La 4f": {"electrons_per_atom": 0.1, "centre_eV": -2.07, "lower_mark_eV": -5.0, "upper_mark_eV": -0.2}, "P 3p": {"electrons_per_atom": 3.7, "centre_eV": -2.64, "lower_mark_eV": -3.4, "upper_mark_eV": -2.2}, "Te 5s": {"electrons_per_atom": 1.6, "centre_eV": -11.75, "lower_mark_eV": -11.9, "upper_mark_eV": -11.4}, "Te 5p": {"electrons_per_atom": 4.4, "centre_eV": -3.44, "lower_mark_eV": -4.4, "upper_mark_eV": -2.3}}, "states_at_the_fermi_level_per_eV_per_atom": 0.46, "mean_states_per_eV_per_atom_in_ranges_from_the_fermi_level": {"−1.5 to 0 eV": 0.38, "−0.3 to 0 eV": 0.47, "0 to 0.3 eV": 0.51, "0 to 1.5 eV": 0.9}, "shares_at_the_fermi_level_percent": {"La 5d": 80, "La 4f": 8, "P 3p": 3, "Te 5p": 2, "the rest": 6}, "states_at_the_fermi_level_per_eV_per_atom_of_its_element": {"La 5d": 0.65, "La 4f": 0.066, "P 3p": 0.051, "Te 5s": 0.001, "Te 5p": 0.06}}, "structure": {"cell": {"a": 4.278, "c": 42.301}, "sites": [["La", "6c", 0, 0, 0.128], ["La", "6c", 0, 0, 0.2828], ["P", "6c", 0, 0, 0.4225], ["Te", "3a", 0, 0, 0]], "relaxed_in": "r²SCAN+rVV10", "starting_structure": "a calculated one from the Alexandria database"}, "ground_state": {"method": "r²SCAN+rVV10", "program": "our DFT code", "energy_above_hull_meV_per_atom": 53, "magnetic_order": "ferromagnetic", "kind_of_order_is_decided_in_this_method": false}, "notes_on_the_results": {"notes": ["Part of La 5d lies far down, among the s bands, which pull its lower mark down to −6.9 eV, and can pull its centre too, which comes out at −2.23 eV, so neither is given as a value.", "Within 1.5 eV of the Fermi level the density of states, per eV and atom and averaged over about 0.1 eV, is highest (1.77) at the upper end of that range. Unaveraged, it is under 0.002, as in a gap or a very light band, from about −1.78 to −1.48 eV.", "The remaining notes are on the crystal's structure and ground state.", "The magnetic order is undecided, since the lowest states are too close to rank with confidence."]}, "run_times": {"this_property": ["Our DFT code, r²SCAN+rVV10 single point with density of states (7 atoms, 10×10×10 k-mesh, 18×18×18 k-mesh for the density of states, spin-polarised): 2.8 min on 16 vCPUs (Intel Xeon)."]}}